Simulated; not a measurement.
{"series": "the reactions of one bond (at Si89–Si104, one of the stack's own Si–Si bonds) in a stack of SiO₂ on strained Si₀.₅Ge₀.₅(001), by the reagent", "what_changes": "the reagent", "about": "These values are gathered from the members' own records, and the series may have further members that aren't given here. A pair of members is compared in the methods that have both. The methods disagree on it if two put it in opposite orders, each by more than any stated margin, and it's otherwise too close to tell if one is within that margin. Signs are counted likewise. A percentage is null where the mean size is within the margin. Agreement between methods doesn't show that they're right.", "quantities": [{"quantity": "the barrier from the start, in eV", "methods_and_checks": ["Plane-wave PAW DFT, with waves that fade out about a cutoff of 510 eV and end at 561, the one k-point (¼, ¼, ¼) and 0.01 eV of Gaussian smearing. A learned potential proposed each route, and r²SCAN and HSE06 each relaxed its ends and its elastic band, unless a member's note says otherwise. The other hybrids are single points on HSE06's path, and the other functionals on r²SCAN's. Each member has its own lowest route, so the partner atoms can differ, as well as what the series changes. A route has a start and an end. Each is this route's own local minimum, with the reactants or the products side by side, and their lowest form can lie well under it. Against 10 measured activation energies of H₂'s reaction with dangling bonds and of the H's loss, with zero-point terms, HSE06 was 0.35 eV off on average (16% of their size). That missed our marks, but beat predicting no change between like cases. The others' mean misses were: HISS 0.36 eV (17%), r²SCAN 0.39 eV (18%). At the Si and Ge of a channel, its barriers counted from H₂ in the gas were on average 0.33 eV too low (21%), and its energies to free an H atom 0.48 eV too high (18%). Some of the measured barriers count from H₂ dissolved in the oxide, which could move that first error by 0.1 eV (6%) either way. Those are all in Si, SiGe, SiC or SiO₂, and no other material's, passivant's or step's energy was checked. On SiO₂ on strained Si₀.₅Ge₀.₅(001): The disorder of so small a cell leaves a built-in field of about 0.5 V/nm in the film, in HSE06, which shifts its levels with depth."], "members": [{"member": "H that leaves", "note": "The step is Si–H–Si → Si–Si + H on a nearby anion, in a cell of charge +1. In r²SCAN another route's end, with the products placed otherwise, lies 0.42 eV under this one's, so the barrier from there is that much higher.", "HSE06": 1.48, "HISS": 1.77, "r²SCAN": 1.44}, {"member": "HCl", "note": "The step is Si–Si + HCl → Si–Cl + H–Si. In HSE06 the path passes a well of at least 0.54 eV, so it is more than one step, and only one of its tops was climbed. In r²SCAN the path passes a well of at least 0.51 eV, so it is more than one step, and only one of its tops was climbed.", "HSE06": 1.44, "HISS": 1.61, "r²SCAN": 1.34, "r²SCAN+rVV10": 1.32, "RPBE": 1.32}, {"member": "HF", "note": "The step is Si–Si + HF → Si–F + H–Si. In r²SCAN another route's end, with the products placed otherwise, lies 0.28 eV under this one's, so the barrier from there is that much higher.", "HSE06": 2.06, "HISS": 2.21, "r²SCAN": 1.89, "r²SCAN+rVV10": 1.88, "RPBE": 1.85}, {"member": "H₂", "note": "The step is Si–Si + H₂ → Si–H + H–Si. In r²SCAN another route's start, with the reactants placed otherwise, lies 0.83 eV under this one's, so the barrier from there is that much higher.", "HSE06": 1.69, "HISS": 1.87, "r²SCAN": 1.55, "r²SCAN+rVV10": 1.53, "RPBE": 1.46}, {"member": "NH₃", "note": "The step is Si–Si + NH₃ → Si–NH₂ + H–Si. The two functionals' paths differ, so only the values on HSE06's are given here. In HSE06 the step between the relaxed ends differs from its name, as Si134–N209 also breaks. In HSE06 and r²SCAN the program warned that an end may lie above its minimum, which would make the barrier from it too low. The two paths differ in whether Si134–N209 changes, so some of the functionals' spread may come from that. HSE06's start relaxed to another structure than r²SCAN's, with an atom over 0.7 Å away, so their reaction energies and the barriers from there can't be compared.", "HSE06": 2.66, "HISS": 2.79}], "agreement": {"margin": 0.05, "all methods": {"on_each_member's_sign": {"agree": 5, "disagree": 0}, "on_each_pair's_order": {"agree": 9, "disagree": 0, "too_close_to_tell": 1}}, "HISS against HSE06": {"on_each_member's_sign": {"agree": 5, "disagree": 0}, "on_each_pair's_order": {"agree": 9, "disagree": 0, "too_close_to_tell": 1}, "mean_difference": 0.184, "mean_absolute_difference_as_percent_of_the_mean_size": 9.9, "mean_absolute_difference_in_changes_between_members_as_percent_of_their_mean_size": 11.6}, "r²SCAN against HSE06": {"on_each_member's_sign": {"agree": 4, "disagree": 0}, "on_each_pair's_order": {"agree": 5, "disagree": 0, "too_close_to_tell": 1}, "mean_difference": -0.112, "mean_absolute_difference_as_percent_of_the_mean_size": 6.7, "mean_absolute_difference_in_changes_between_members_as_percent_of_their_mean_size": 20.8}, "r²SCAN+rVV10 against HSE06": {"on_each_member's_sign": {"agree": 3, "disagree": 0}, "on_each_pair's_order": {"agree": 3, "disagree": 0}, "mean_difference": -0.153, "mean_absolute_difference_as_percent_of_the_mean_size": 8.9, "mean_absolute_difference_in_changes_between_members_as_percent_of_their_mean_size": 9.7}, "RPBE against HSE06": {"on_each_member's_sign": {"agree": 3, "disagree": 0}, "on_each_pair's_order": {"agree": 3, "disagree": 0}, "mean_difference": -0.187, "mean_absolute_difference_as_percent_of_the_mean_size": 10.8, "mean_absolute_difference_in_changes_between_members_as_percent_of_their_mean_size": 17.7}}}, {"quantity": "the reverse barrier, in eV", "methods_and_checks": ["Plane-wave PAW DFT, with waves that fade out about a cutoff of 510 eV and end at 561, the one k-point (¼, ¼, ¼) and 0.01 eV of Gaussian smearing. A learned potential proposed each route, and r²SCAN and HSE06 each relaxed its ends and its elastic band, unless a member's note says otherwise. The other hybrids are single points on HSE06's path, and the other functionals on r²SCAN's. Each member has its own lowest route, so the partner atoms can differ, as well as what the series changes. A route has a start and an end. Each is this route's own local minimum, with the reactants or the products side by side, and their lowest form can lie well under it. Against 10 measured activation energies of H₂'s reaction with dangling bonds and of the H's loss, with zero-point terms, HSE06 was 0.35 eV off on average (16% of their size). That missed our marks, but beat predicting no change between like cases. The others' mean misses were: HISS 0.36 eV (17%), r²SCAN 0.39 eV (18%). At the Si and Ge of a channel, its barriers counted from H₂ in the gas were on average 0.33 eV too low (21%), and its energies to free an H atom 0.48 eV too high (18%). Some of the measured barriers count from H₂ dissolved in the oxide, which could move that first error by 0.1 eV (6%) either way. Those are all in Si, SiGe, SiC or SiO₂, and no other material's, passivant's or step's energy was checked. On SiO₂ on strained Si₀.₅Ge₀.₅(001): The disorder of so small a cell leaves a built-in field of about 0.5 V/nm in the film, in HSE06, which shifts its levels with depth."], "members": [{"member": "H that leaves", "note": "The step is Si–H–Si → Si–Si + H on a nearby anion, in a cell of charge +1. In r²SCAN another route's end, with the products placed otherwise, lies 0.42 eV under this one's, so the barrier from there is that much higher.", "HSE06": 0.89, "HISS": 1.13, "r²SCAN": 0.7}, {"member": "HCl", "note": "The step is Si–Si + HCl → Si–Cl + H–Si. In HSE06 the path passes a well of at least 0.54 eV, so it is more than one step, and only one of its tops was climbed. In r²SCAN the path passes a well of at least 0.51 eV, so it is more than one step, and only one of its tops was climbed.", "HSE06": 0.91, "HISS": 1.09, "r²SCAN": 0.83, "r²SCAN+rVV10": 0.82, "RPBE": 0.66}, {"member": "HF", "note": "The step is Si–Si + HF → Si–F + H–Si. In r²SCAN another route's end, with the products placed otherwise, lies 0.28 eV under this one's, so the barrier from there is that much higher.", "HSE06": 1.72, "HISS": 1.88, "r²SCAN": 1.68, "r²SCAN+rVV10": 1.68, "RPBE": 1.4}, {"member": "H₂", "note": "The step is Si–Si + H₂ → Si–H + H–Si. In r²SCAN another route's start, with the reactants placed otherwise, lies 0.83 eV under this one's, so the barrier from there is that much higher.", "HSE06": 1.65, "HISS": 1.91, "r²SCAN": 1.57, "r²SCAN+rVV10": 1.54, "RPBE": 1.34}, {"member": "NH₃", "note": "The step is Si–Si + NH₃ → Si–NH₂ + H–Si. In HSE06 the step between the relaxed ends differs from its name, as Si134–N209 also breaks. In HSE06 and r²SCAN the program warned that an end may lie above its minimum, which would make the barrier from it too low. The two paths differ in whether Si134–N209 changes, so some of the functionals' spread may come from that. HSE06's start relaxed to another structure than r²SCAN's, with an atom over 0.7 Å away, so their reaction energies and the barriers from there can't be compared.", "HSE06": 1.69, "HISS": 1.91, "r²SCAN": 1.72, "r²SCAN+rVV10": 1.7, "RPBE": 1.53}], "agreement": {"margin": 0.05, "all methods": {"on_each_member's_sign": {"agree": 5, "disagree": 0}, "on_each_pair's_order": {"agree": 6, "disagree": 0, "too_close_to_tell": 4}}, "HISS against HSE06": {"on_each_member's_sign": {"agree": 5, "disagree": 0}, "on_each_pair's_order": {"agree": 6, "disagree": 0, "too_close_to_tell": 4}, "mean_difference": 0.212, "mean_absolute_difference_as_percent_of_the_mean_size": 15.5, "mean_absolute_difference_in_changes_between_members_as_percent_of_their_mean_size": 10.7}, "r²SCAN against HSE06": {"on_each_member's_sign": {"agree": 5, "disagree": 0}, "on_each_pair's_order": {"agree": 7, "disagree": 0, "too_close_to_tell": 3}, "mean_difference": -0.072, "mean_absolute_difference_as_percent_of_the_mean_size": 6.1, "mean_absolute_difference_in_changes_between_members_as_percent_of_their_mean_size": 19.7}, "r²SCAN+rVV10 against HSE06": {"on_each_member's_sign": {"agree": 4, "disagree": 0}, "on_each_pair's_order": {"agree": 4, "disagree": 0, "too_close_to_tell": 2}, "mean_difference": -0.0575, "mean_absolute_difference_as_percent_of_the_mean_size": 4.2, "mean_absolute_difference_in_changes_between_members_as_percent_of_their_mean_size": 16.6}, "RPBE against HSE06": {"on_each_member's_sign": {"agree": 4, "disagree": 0}, "on_each_pair's_order": {"agree": 4, "disagree": 0, "too_close_to_tell": 2}, "mean_difference": -0.26, "mean_absolute_difference_as_percent_of_the_mean_size": 17.4, "mean_absolute_difference_in_changes_between_members_as_percent_of_their_mean_size": 21.9}}}, {"quantity": "the reaction energy, in eV", "methods_and_checks": ["Plane-wave PAW DFT, with waves that fade out about a cutoff of 510 eV and end at 561, the one k-point (¼, ¼, ¼) and 0.01 eV of Gaussian smearing. A learned potential proposed each route, and r²SCAN and HSE06 each relaxed its ends and its elastic band, unless a member's note says otherwise. The other hybrids are single points on HSE06's path, and the other functionals on r²SCAN's. Each member has its own lowest route, so the partner atoms can differ, as well as what the series changes. A route has a start and an end. Each is this route's own local minimum, with the reactants or the products side by side, and their lowest form can lie well under it. Against 10 measured activation energies of H₂'s reaction with dangling bonds and of the H's loss, with zero-point terms, HSE06 was 0.35 eV off on average (16% of their size). That missed our marks, but beat predicting no change between like cases. The others' mean misses were: HISS 0.36 eV (17%), r²SCAN 0.39 eV (18%). At the Si and Ge of a channel, its barriers counted from H₂ in the gas were on average 0.33 eV too low (21%), and its energies to free an H atom 0.48 eV too high (18%). Some of the measured barriers count from H₂ dissolved in the oxide, which could move that first error by 0.1 eV (6%) either way. Those are all in Si, SiGe, SiC or SiO₂, and no other material's, passivant's or step's energy was checked. On SiO₂ on strained Si₀.₅Ge₀.₅(001): The disorder of so small a cell leaves a built-in field of about 0.5 V/nm in the film, in HSE06, which shifts its levels with depth."], "members": [{"member": "H that leaves", "note": "The step is Si–H–Si → Si–Si + H on a nearby anion, in a cell of charge +1. In r²SCAN another route's end, with the products placed otherwise, lies 0.42 eV under this one's, so the barrier from there is that much higher.", "HSE06": 0.59, "HISS": 0.64, "r²SCAN": 0.74}, {"member": "HCl", "note": "The step is Si–Si + HCl → Si–Cl + H–Si. In HSE06 the path passes a well of at least 0.54 eV, so it is more than one step, and only one of its tops was climbed. In r²SCAN the path passes a well of at least 0.51 eV, so it is more than one step, and only one of its tops was climbed.", "HSE06": 0.53, "HISS": 0.51, "r²SCAN": 0.5, "r²SCAN+rVV10": 0.5, "RPBE": 0.65}, {"member": "HF", "note": "The step is Si–Si + HF → Si–F + H–Si. In r²SCAN another route's end, with the products placed otherwise, lies 0.28 eV under this one's, so the barrier from there is that much higher.", "HSE06": 0.34, "HISS": 0.32, "r²SCAN": 0.21, "r²SCAN+rVV10": 0.2, "RPBE": 0.45}, {"member": "H₂", "note": "The step is Si–Si + H₂ → Si–H + H–Si. In r²SCAN another route's start, with the reactants placed otherwise, lies 0.83 eV under this one's, so the barrier from there is that much higher.", "HSE06": 0.04, "HISS": -0.04, "r²SCAN": -0.02, "r²SCAN+rVV10": -0.01, "RPBE": 0.12}, {"member": "NH₃", "note": "The step is Si–Si + NH₃ → Si–NH₂ + H–Si. The two functionals' paths differ, so only the values on HSE06's are given here. In HSE06 the step between the relaxed ends differs from its name, as Si134–N209 also breaks. In HSE06 and r²SCAN the program warned that an end may lie above its minimum, which would make the barrier from it too low. The two paths differ in whether Si134–N209 changes, so some of the functionals' spread may come from that. HSE06's start relaxed to another structure than r²SCAN's, with an atom over 0.7 Å away, so their reaction energies and the barriers from there can't be compared.", "HSE06": 0.97, "HISS": 0.89}], "agreement": {"margin": 0.05, "all methods": {"on_each_member's_sign": {"agree": 4, "disagree": 0, "too_close_to_tell": 1}, "on_each_pair's_order": {"agree": 10, "disagree": 0}}, "HISS against HSE06": {"on_each_member's_sign": {"agree": 4, "disagree": 0, "too_close_to_tell": 1}, "on_each_pair's_order": {"agree": 10, "disagree": 0}, "mean_difference": -0.03, "mean_absolute_difference_as_percent_of_the_mean_size": 10.1, "mean_absolute_difference_in_changes_between_members_as_percent_of_their_mean_size": 15.2}, "r²SCAN against HSE06": {"on_each_member's_sign": {"agree": 3, "disagree": 0, "too_close_to_tell": 1}, "on_each_pair's_order": {"agree": 6, "disagree": 0}, "mean_difference": -0.0175, "mean_absolute_difference_as_percent_of_the_mean_size": 24.7, "mean_absolute_difference_in_changes_between_members_as_percent_of_their_mean_size": 47.3}, "r²SCAN+rVV10 against HSE06": {"on_each_member's_sign": {"agree": 2, "disagree": 0, "too_close_to_tell": 1}, "on_each_pair's_order": {"agree": 3, "disagree": 0}, "mean_difference": -0.0733, "mean_absolute_difference_as_percent_of_the_mean_size": 24.2, "mean_absolute_difference_in_changes_between_members_as_percent_of_their_mean_size": 22.4}, "RPBE against HSE06": {"on_each_member's_sign": {"agree": 2, "disagree": 0, "too_close_to_tell": 1}, "on_each_pair's_order": {"agree": 3, "disagree": 0}, "mean_difference": 0.103, "mean_absolute_difference_as_percent_of_the_mean_size": 34.1, "mean_absolute_difference_in_changes_between_members_as_percent_of_their_mean_size": 8.2}}}, {"quantity": "the top's height over the separated reactants, with the site neutral, any molecule in the gas and any carrier at the band edge of Si₀.₅Ge₀.₅, in eV", "methods_and_checks": ["Plane-wave PAW DFT, with waves that fade out about a cutoff of 510 eV and end at 561, the one k-point (¼, ¼, ¼) and 0.01 eV of Gaussian smearing. A learned potential proposed each route, and r²SCAN and HSE06 each relaxed its ends and its elastic band, unless a member's note says otherwise. The other hybrids are single points on HSE06's path, and the other functionals on r²SCAN's. Each member has its own lowest route, so the partner atoms can differ, as well as what the series changes. A route has a start and an end. Each is this route's own local minimum, with the reactants or the products side by side, and their lowest form can lie well under it. Against 10 measured activation energies of H₂'s reaction with dangling bonds and of the H's loss, with zero-point terms, HSE06 was 0.35 eV off on average (16% of their size). That missed our marks, but beat predicting no change between like cases. The others' mean misses were: HISS 0.36 eV (17%), r²SCAN 0.39 eV (18%). At the Si and Ge of a channel, its barriers counted from H₂ in the gas were on average 0.33 eV too low (21%), and its energies to free an H atom 0.48 eV too high (18%). Some of the measured barriers count from H₂ dissolved in the oxide, which could move that first error by 0.1 eV (6%) either way. Those are all in Si, SiGe, SiC or SiO₂, and no other material's, passivant's or step's energy was checked. On SiO₂ on strained Si₀.₅Ge₀.₅(001): The disorder of so small a cell leaves a built-in field of about 0.5 V/nm in the film, in HSE06, which shifts its levels with depth."], "members": [{"member": "HCl", "note": "The step is Si–Si + HCl → Si–Cl + H–Si. In HSE06 the path passes a well of at least 0.54 eV, so it is more than one step, and only one of its tops was climbed. In r²SCAN the path passes a well of at least 0.51 eV, so it is more than one step, and only one of its tops was climbed.", "HSE06": 2.2, "HISS": 2.28, "r²SCAN": 1.85, "r²SCAN+rVV10": 1.54, "RPBE": 2.6}, {"member": "HF", "note": "The step is Si–Si + HF → Si–F + H–Si. In r²SCAN another route's end, with the products placed otherwise, lies 0.28 eV under this one's, so the barrier from there is that much higher.", "HSE06": 1.9, "HISS": 2.0, "r²SCAN": 1.54, "r²SCAN+rVV10": 1.38, "RPBE": 1.99}, {"member": "H₂", "note": "The step is Si–Si + H₂ → Si–H + H–Si. In r²SCAN another route's start, with the reactants placed otherwise, lies 0.83 eV under this one's, so the barrier from there is that much higher.", "HSE06": 2.49, "HISS": 2.68, "r²SCAN": 2.36, "r²SCAN+rVV10": 2.24, "RPBE": 2.53}, {"member": "NH₃", "note": "The step is Si–Si + NH₃ → Si–NH₂ + H–Si. In HSE06 the step between the relaxed ends differs from its name, as Si134–N209 also breaks. In HSE06 and r²SCAN the program warned that an end may lie above its minimum, which would make the barrier from it too low. The two paths differ in whether Si134–N209 changes, so some of the functionals' spread may come from that. HSE06's start relaxed to another structure than r²SCAN's, with an atom over 0.7 Å away, so their reaction energies and the barriers from there can't be compared.", "HSE06": 3.04, "HISS": 3.15, "r²SCAN": 2.76, "r²SCAN+rVV10": 2.49, "RPBE": 3.49}], "agreement": {"margin": 0.05, "all methods": {"on_each_member's_sign": {"agree": 4, "disagree": 0}, "on_each_pair's_order": {"agree": 5, "disagree": 1}}, "HISS against HSE06": {"on_each_member's_sign": {"agree": 4, "disagree": 0}, "on_each_pair's_order": {"agree": 6, "disagree": 0}, "mean_difference": 0.12, "mean_absolute_difference_as_percent_of_the_mean_size": 5.0, "mean_absolute_difference_in_changes_between_members_as_percent_of_their_mean_size": 9.2}, "r²SCAN against HSE06": {"on_each_member's_sign": {"agree": 4, "disagree": 0}, "on_each_pair's_order": {"agree": 6, "disagree": 0}, "mean_difference": -0.28, "mean_absolute_difference_as_percent_of_the_mean_size": 11.6, "mean_absolute_difference_in_changes_between_members_as_percent_of_their_mean_size": 20.5}, "r²SCAN+rVV10 against HSE06": {"on_each_member's_sign": {"agree": 4, "disagree": 0}, "on_each_pair's_order": {"agree": 6, "disagree": 0}, "mean_difference": -0.495, "mean_absolute_difference_as_percent_of_the_mean_size": 20.6, "mean_absolute_difference_in_changes_between_members_as_percent_of_their_mean_size": 34.0}, "RPBE against HSE06": {"on_each_member's_sign": {"agree": 4, "disagree": 0}, "on_each_pair's_order": {"agree": 5, "disagree": 1}, "mean_difference": 0.245, "mean_absolute_difference_as_percent_of_the_mean_size": 10.2, "mean_absolute_difference_in_changes_between_members_as_percent_of_their_mean_size": 41.5}}}]}